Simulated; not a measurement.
{"formula": "Mg2Ir2Sn", "space_group": "Immm", "property": "orbital make-up of the electronic states", "method": {"name": "r²SCAN, with Löwdin's projections of the states", "program": "our DFT code", "known_error": "In our tests on 61 crystals, our DFT code and VASP agreed within 0.05 eV on a centre and 1 point on a share nine times in ten, but another choice of orbitals often changes a share by 10 to 60% of itself, and typically moves a centre by 0.1 eV, or by 0.3 for an early metal's d and 0.7 for a metal's p."}, "notes": ["Our DFT code projects the states on free atoms' orbitals, made orthogonal by Löwdin's method, and our own script averages over energy, so counts and shares are approximate.", "A shell's centre is the mean energy of the middle 80% of its filled states, over all its element's atoms, and its marks are the means around their 10% and 90% points. Its count includes its share of the bonds, so a formally empty shell has one too.", "Energies are from the Fermi level, and states are counted down to −12 eV, or −17 for Sn 5s and Sn 5p. A shell may have gaps between its marks, so its centre is a mean and needn't be a level. Weight in a distant band can pull a mark far out, and the centre too.", "Densities of states are of both spins, and are converged to about 5%, except beside narrow peaks and in dips. Those at the Fermi level are averaged over about 0.1 eV, so beside a steep edge they take in its tail.", "The rest of the states lies in shells that aren't named, such as most elements' outer s, or in no orbital, as between the atoms. Most metals' empty p shells aren't projected on, so their neighbours' counts and shares take in part of that weight.", "These states are calculated without spin–orbit coupling, which would split Ir 5d and Sn 5p."], "values": {"filled_shells": {"Ir 5d": {"electrons_per_atom": 8.4, "centre_eV": -2.68, "lower_mark_eV": -4.6, "upper_mark_eV": -1.0}, "Sn 5s": {"electrons_per_atom": 1.5, "centre_eV": -8.37, "lower_mark_eV": -9.9, "upper_mark_eV": -3.0}, "Sn 5p": {"electrons_per_atom": 3.0, "centre_eV": -4.2, "lower_mark_eV": -6.3, "upper_mark_eV": -1.3}}, "states_at_the_fermi_level_per_eV_per_atom": 0.42, "mean_states_per_eV_per_atom_in_ranges_from_the_fermi_level": {"−1.5 to 0 eV": 0.54, "−0.3 to 0 eV": 0.39, "0 to 0.3 eV": 0.4, "0 to 1.5 eV": 0.36}, "shares_at_the_fermi_level_percent": {"Ir 5d": 56, "Sn 5p": 17, "Sn 5s": 4, "the rest": 24}, "states_at_the_fermi_level_per_eV_per_atom_of_its_element": {"Ir 5d": 0.59, "Sn 5s": 0.074, "Sn 5p": 0.35}}, "structure": {"cell": {"a": 4.181, "b": 5.683, "c": 7.645}, "sites": [["Mg", "4i", 0, 0, 0.3027], ["Ir", "4g", 0, 0.2785, 0], ["Sn", "2b", 0, 0.5, 0.5]], "relaxed_in": "r²SCAN", "starting_structure": "a calculated one from the Alexandria database"}, "ground_state": {"method": "r²SCAN", "program": "our DFT code", "energy_above_hull_meV_per_atom": 65, "magnetic_order": "none"}, "notes_on_the_results": {"notes": ["Within 1.5 eV of the Fermi level the density of states, per eV and atom and averaged over about 0.1 eV, is highest (1.02) at the lower end of that range. Within 1.5 eV of the Fermi level it is lowest (0.30) at +1.30 eV."]}, "run_times": {"this_property": ["Our DFT code, r²SCAN single point with density of states (5 atoms, 11×11×11 k-mesh, 20×20×20 k-mesh for the density of states): 20 s on 16 vCPUs (AMD EPYC)."]}}